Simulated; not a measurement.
{"title": "N in place of P, by its depth in H-covered GaP(001)-2×2", "sort": "surface segregation", "process": "epitaxy on GaP from the vapour, or its doping, pretreatment or contamination", "equation": "N (deep) + P (shallow) → N (shallow) + P (deep)", "surface": "H-covered GaP(001)-2×2: rows of P dimers. One atom of each dimer bears H.", "series": [{"series": "surface segregation, as the dopant changes (its sublattice: anion sites; crystal: GaP; face: (001)-2×2; cover: H)", "what_changes": "the dopant", "here": "N"}, {"series": "surface segregation, as the crystal changes (dopant: N; its sublattice: anion sites; face: (001)-2×2; cover: H)", "what_changes": "the crystal", "here": "GaP"}], "method": {"slab": "The slab has 15 atomic layers, and was built at the bulk's r²SCAN+rVV10 lattice constants. Its lowest two layers are held, as is the underside's ending of H on three dangling bonds in four. The top's reconstruction and cover were chosen, and weren't tested against others. The dopant was relaxed from the lattice's sites. No other form, such as an interstitial, was searched for. For this record DFT relaxed all but the 28 held atoms of the slab's 136 (Ga₅₆P₆₃NH₁₆), in a periodic cell of 10.87 by 10.87 Å at 90° (1.18 nm²) that is 32.5 Å high.", "dft": "Plane-wave PAW DFT in our DFT code, with a cutoff of 510 eV (around which the plane waves fade out), a 2×2 mesh of k-points shifted from Γ by 0.5 and 0.5 of a step, Gaussian smearing of 0.02 eV and a dipole correction. Structures were converged on r²SCAN+rVV10's own forces, to 0.03 eV/Å unless a doubt says otherwise, by our optimiser, in which a learned potential only chooses the next point. Each energy is then a single point with a search for lower electronic states, magnetic ones included. The values in HSE06-D3(BJ), rev-vdW-DF2, RPBE and ωB97M-V are such single points on r²SCAN+rVV10's structures, and not those methods' own minima or saddles. RPBE has no dispersion term, so can put a state that dispersion binds, as it does a large adsorbed molecule, far too high.", "search": "Each slab was relaxed by DFT from the built lattice, with no search for rebuilt forms, so a lower form may exist."}, "known_errors": ["This sort of step missed our check against measurements. Against 6 measured segregation enthalpies on Si(001) and Ge(001), r²SCAN+rVV10 was off by 0.29 eV on average (53% of their mean size), and too low in 4. On the same structures the error was 0.30 eV (53%) in HSE06-D3(BJ), 0.26 eV (47%) in rev-vdW-DF2, 0.28 eV (51%) in RPBE. Of 9 differences over 0.3 eV between those cases, r²SCAN+rVV10 had the right sign in 8, and was off by 0.39 eV (72%) on average. The references are all one laboratory's, from growth that may not have reached equilibrium, and no compound was checked.", "On our structures, mostly of non-metals, VASP's single points repeated 133 of r²SCAN+rVV10's barriers to 0.008 eV on average (1% of their mean size), and 159 reaction energies to 0.012 eV (1%). A finer k-mesh moved such values by under 0.01 eV on average (under 1%), and by 0.17 eV at most.", "Segregation energies can depend more on the k-mesh than that average, where the dopant gives a carrier. A dopant can also give its carrier to the surface's own states, and its energy then needn't have levelled off by the deep reference's layer.", "Energies are electronic ones, extrapolated to no smearing, with no zero-point, thermal or entropy terms and no spin–orbit coupling. They hold for this slab and coverage, and the slab's size wasn't varied for this case."], "values": [{"quantity": "segregation energy to the top atomic layer (a covered site)", "definition": "The neutral slab's energy with the N atom there, less that with it in the ninth atomic layer, so it's negative where the shallower site is favoured. There is one N atom to 118 Å² of the face, so neither state is the dilute bulk's. Where a layer has several such sites, the lowest counts. In a covered site the N atom starts bonded to that site's H.", "eV": {"r²SCAN+rVV10": -0.41, "HSE06-D3(BJ)": -0.5, "rev-vdW-DF2": -0.41, "RPBE": -0.47, "ωB97M-V": -0.4}, "agreement": "The slab's 4 methods with dispersion agree on the sign, and span 0.10 eV, or 24% of r²SCAN+rVV10's value. RPBE, without dispersion, has the same sign as r²SCAN+rVV10."}, {"quantity": "segregation energy to the top atomic layer (a threefold site next to one anion)", "definition": "As for the value before, at this site.", "eV": {"r²SCAN+rVV10": -0.2, "HSE06-D3(BJ)": -0.29, "rev-vdW-DF2": -0.12, "RPBE": -0.16, "ωB97M-V": -0.14}, "agreement": "The slab's 4 methods with dispersion agree on the sign, and span 0.17 eV, or 85% of r²SCAN+rVV10's value. RPBE, without dispersion, has the same sign as r²SCAN+rVV10."}, {"quantity": "segregation energy to the third atomic layer", "definition": "As for the value before, at this site.", "eV": {"r²SCAN+rVV10": -0.66, "HSE06-D3(BJ)": -0.68, "rev-vdW-DF2": -0.56, "RPBE": -0.56, "ωB97M-V": -0.7}, "agreement": "The slab's 4 methods with dispersion agree on the sign, and span 0.14 eV, or 21% of r²SCAN+rVV10's value. RPBE, without dispersion, has the same sign as r²SCAN+rVV10."}, {"quantity": "segregation energy to the fifth atomic layer", "definition": "As for the value before, at this site.", "eV": {"r²SCAN+rVV10": -0.02, "HSE06-D3(BJ)": -0.03, "rev-vdW-DF2": -0.03, "RPBE": -0.03, "ωB97M-V": -0.03}, "agreement": "The slab's 4 methods with dispersion agree on the sign, and span 0.01 eV."}, {"quantity": "segregation energy to the seventh atomic layer", "definition": "As for the value before, at this site.", "eV": {"r²SCAN+rVV10": -0.16, "HSE06-D3(BJ)": -0.17, "rev-vdW-DF2": -0.13, "RPBE": -0.12, "ωB97M-V": -0.17}, "agreement": "The slab's 4 methods with dispersion agree on the sign, and span 0.04 eV, or 25% of r²SCAN+rVV10's value. RPBE, without dispersion, has the same sign as r²SCAN+rVV10."}], "states": {"about": "All of these are r²SCAN+rVV10's, unless a key names another method. An atom's number is its place in the cell, and a bonded neighbour is any atom within about 1.3 times the sum of the covalent radii, which at a saddle can be a mere contact. Bader's charges are left out where their basins were doubtful, and on a slab with covalent bonds between like atoms, where their signs can mislead. Löwdin's are on another scale, and are too positive by the electrons that their orbitals miss, as their mean shows. A slab's gap and edges are those of the whole thin slab at its k-points, surface states and underside included, so they aren't the material's own. Those points omit Γ, so they can overstate even the slab's gap, and serve only to compare states. The dipole is the whole cell's, and is positive where its positive end is on top.", "each": [{"state": "N in the top atomic layer (a covered site)", "formula": "Ga₅₆P₆₃NH₁₆", "forms_relaxed_by_dft": 1, "bonded_neighbours_Å": {"N4": "H135 1.02, P5 1.88, Ga12 2.10, Ga14 2.10"}, "loewdin_charges_e": {"N4": -0.68, "mean of all atoms": 0.03}, "gap_eV": {"r²SCAN+rVV10": 1.94, "HSE06-D3(BJ)": 2.46}, "band_edges_from_the_vacuum_eV": {"r²SCAN+rVV10": {"highest_filled": -5.13, "lowest_empty": -3.19}, "HSE06-D3(BJ)": {"highest_filled": -5.41, "lowest_empty": -2.95}}, "dipole_e_Å": -0.23, "positions_Å": "N4 6.21 4.74 25.39; P5 4.93 6.02 25.89; Ga12 5.35 3.02 24.54; Ga14 7.94 5.61 24.54; H135 6.52 4.44 26.31"}, {"state": "N in the top atomic layer (a threefold site next to one anion)", "formula": "Ga₅₆P₆₃NH₁₆", "forms_relaxed_by_dft": 1, "bonded_neighbours_Å": {"N5": "P4 1.70, Ga13 1.95, Ga16 1.95"}, "loewdin_charges_e": {"N5": -0.81, "mean of all atoms": 0.03}, "gap_eV": {"r²SCAN+rVV10": 1.95, "HSE06-D3(BJ)": 2.47}, "band_edges_from_the_vacuum_eV": {"r²SCAN+rVV10": {"highest_filled": -5.04, "lowest_empty": -3.09}, "HSE06-D3(BJ)": {"highest_filled": -5.31, "lowest_empty": -2.85}}, "dipole_e_Å": -0.17, "positions_Å": "P4 5.94 5.02 25.58; N5 4.75 6.21 25.28; Ga13 3.11 5.46 24.54; Ga16 5.50 7.85 24.54"}, {"state": "N in the third atomic layer", "formula": "Ga₅₆P₆₃NH₁₆", "forms_relaxed_by_dft": 2, "bonded_neighbours_Å": {"N19": "Ga30 2.00, Ga27 2.00, Ga13 2.02, Ga12 2.02"}, "loewdin_charges_e": {"N19": -0.75, "mean of all atoms": 0.03}, "gap_eV": {"r²SCAN+rVV10": 1.83, "HSE06-D3(BJ)": 2.37}, "band_edges_from_the_vacuum_eV": {"r²SCAN+rVV10": {"highest_filled": -5.14, "lowest_empty": -3.31}, "HSE06-D3(BJ)": {"highest_filled": -5.42, "lowest_empty": -3.05}}, "dipole_e_Å": -0.24, "positions_Å": "Ga12 5.15 2.97 24.26; Ga13 3.09 5.27 24.26; N19 4.12 4.12 22.95; Ga27 2.94 2.95 21.85; Ga30 5.30 5.29 21.85"}, {"state": "N in the fifth atomic layer", "formula": "Ga₅₆P₆₃NH₁₆", "forms_relaxed_by_dft": 2, "bonded_neighbours_Å": {"N36": "Ga30 2.02, Ga46 2.04, Ga44 2.04, Ga28 2.07"}, "loewdin_charges_e": {"N36": -0.72, "mean of all atoms": 0.03}, "gap_eV": {"r²SCAN+rVV10": 1.78, "HSE06-D3(BJ)": 2.32}, "band_edges_from_the_vacuum_eV": {"r²SCAN+rVV10": {"highest_filled": -5.16, "lowest_empty": -3.38}, "HSE06-D3(BJ)": {"highest_filled": -5.44, "lowest_empty": -3.12}}, "dipole_e_Å": -0.25, "positions_Å": "Ga28 8.02 2.94 21.76; Ga30 5.66 5.30 21.51; N36 6.88 4.08 20.45; Ga44 5.69 2.89 19.29; Ga46 8.06 5.27 19.29"}, {"state": "N in the seventh atomic layer", "formula": "Ga₅₆P₆₃NH₁₆", "forms_relaxed_by_dft": 2, "bonded_neighbours_Å": {"N50": "Ga42 2.03, Ga44 2.04, Ga60 2.04, Ga58 2.04"}, "loewdin_charges_e": {"N50": -0.72, "mean of all atoms": 0.03}, "gap_eV": {"r²SCAN+rVV10": 1.86, "HSE06-D3(BJ)": 2.4}, "band_edges_from_the_vacuum_eV": {"r²SCAN+rVV10": {"highest_filled": -5.14, "lowest_empty": -3.28}, "HSE06-D3(BJ)": {"highest_filled": -5.42, "lowest_empty": -3.02}}, "dipole_e_Å": -0.24, "positions_Å": "Ga42 8.00 0.25 18.92; Ga44 5.68 2.56 18.92; N50 6.84 1.40 17.71; Ga58 5.65 0.22 16.54; Ga60 8.02 2.58 16.55"}, {"state": "N in the ninth atomic layer", "formula": "Ga₅₆P₆₃NH₁₆", "forms_relaxed_by_dft": 2, "bonded_neighbours_Å": {"N68": "Ga60 2.04, Ga76 2.05, Ga78 2.05, Ga62 2.05"}, "loewdin_charges_e": {"N68": -0.72, "mean of all atoms": 0.03}, "gap_eV": {"r²SCAN+rVV10": 1.81, "HSE06-D3(BJ)": 2.36}, "band_edges_from_the_vacuum_eV": {"r²SCAN+rVV10": {"highest_filled": -5.15, "lowest_empty": -3.34}, "HSE06-D3(BJ)": {"highest_filled": -5.43, "lowest_empty": -3.08}}, "dipole_e_Å": -0.24, "positions_Å": "Ga60 8.02 2.94 16.17; Ga62 5.65 5.30 16.23; N68 6.83 4.13 15.02; Ga76 5.65 2.94 13.85; Ga78 8.01 5.32 13.85"}]}, "run_times": ["r²SCAN+rVV10 relaxation in our DFT code, with the learned potential PET-MAD choosing the steps, 10 runs (136 atoms): 120 to 323 s each on 16 vCPUs (AMD EPYC, Intel Xeon).", "r²SCAN+rVV10 single point in our DFT code, with a search for lower electronic states, 10 runs (136 atoms): 172 to 1,181 s each on 16 vCPUs (AMD EPYC, Intel Xeon).", "rev-vdW-DF2 single point in our DFT code, with a search for lower electronic states, 6 runs (136 atoms): 129 to 622 s each on 16 vCPUs (AMD EPYC, Intel Xeon).", "RPBE single point in our DFT code, with a search for lower electronic states, 6 runs (136 atoms): 105 to 332 s each on 16 vCPUs (AMD EPYC, Intel Xeon).", "HSE06-D3(BJ) single point in our DFT code, with a search for lower electronic states, 3 runs (136 atoms): 29 to 32 s each on one H100.", "a run of our DFT code that needed more memory, 4 runs (136 atoms): 974 to 1,497 s each on 16 vCPUs (AMD EPYC, Intel Xeon).", "ωB97M-V single point in our DFT code, with a search for lower electronic states, 6 runs (136 atoms): 74 to 83 s each on one H100.", "HSE06-D3(BJ) single point in our DFT code, with a search for lower electronic states, 3 runs (136 atoms): 2,261 to 3,100 s each on 16 vCPUs (Intel Xeon)."]}